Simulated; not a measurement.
{"formula": "Cu2Al2TeSe3", "space_group": "C2", "property": "point defect", "of": {"defect": "Co on Cu's site"}, "method": {"name": "HSE06 supercell at one k-point, with the atoms held where r²SCAN left them after a search in PBEsol, and corrected for its size", "program": "VASP 6.6.1, with our DFT code for the band gap and the permittivities, and pydefect 0.10.1 for the correction", "known_error": "Twelve levels of V to Ni in five semiconductors, none an oxide or halide, lay 0.2 eV too near the valence band on average and up to 0.75."}, "notes": ["Charges from +4 to −4 were calculated, in a supercell of 48 atoms whose images lie 10.7 Å apart. There, at one mean-value k-point, away from Γ, VASP relaxed 49 defect structures with PBEsol, and then, with r²SCAN, the best at each charge that the defect held. A relaxation stops, often at its first step in the second functional, once it is predicted to gain under 4 meV more in the first or 8 meV in the second, and that gain is counted. One that runs out of steps may have up to 50 meV left. The size correction (after Kumagai and Oba) uses a static permittivity of 9.1 to 9.6 by axis.", "Where Co has a partly filled d or f shell, its levels are less sure, since its structures and spins come from semilocal functionals, and a hybrid too can misplace such a shell.", "Only the nearest neighbours are listed, so longer bonds may be left out.", "The remaining notes are on the crystal's structure and ground state.", "r²SCAN puts Cu's and Ag's filled d levels too high, so such a compound's gap is typically 0.6 to 1.1 eV too narrow, and can close."], "structure": {"cell": {"a": 12.59, "b": 5.707, "c": 5.71, "beta": 116.33}, "sites": [["Cu", "4c", 0.1308, 0, 0.8678], ["Al", "4c", 0.1294, 0.5241, 0.3908], ["Te", "2a", 0, 0.2559, 0], ["Se", "2b", 0, 0.7636, 0.5], ["Se", "4c", 0.25, 0.2647, 0.746]], "relaxed_in": "r²SCAN", "starting_structure": "a calculated one from the Open Quantum Materials Database"}, "values": {"host_band_gap_eV": 2.09, "stable_charges": [1, 0], "transition_levels": [{"charges": "+1/0", "above_valence_band_eV": 0.86, "below_conduction_band_eV": 1.23}]}, "ground_state": {"method": "r²SCAN", "program": "our DFT code", "energy_above_hull_meV_per_atom": 16, "magnetic_order": "none"}, "notes_on_the_results": {"notes": ["VASP then ran HSE06 on four of the defect's structures and on the perfect cell, with the atoms held. Those are the states that were stable in r²SCAN or might become so, with any other spin that lay lowest in PBEsol but that neither of the two could hold, and the hybrid hasn't tested any other charge. The valence-band top is the perfect cell's highest level, moved by r²SCAN's step from its k-point to the true top, and the gap of 2.1 eV is HSE06's by our DFT code. These values leave out spin–orbit coupling, which narrows the ground state's gap by 0.04 eV.", "As the Fermi level rises through the gap, the defect's charge goes from +1 to 0. (+1/0) lies 0.86 eV above the valence-band top and 1.23 eV below the conduction-band bottom. No negative state was found to be stable in the gap (though the crossing (0/−1) lies only 0.48 eV inside the conduction band).", "Counting from the valence-band top, the study from r²SCAN's energies, in the same gap, has (+1/0) at 0.91 eV.", "At a charge of +1, with three unpaired electrons and 92% of the atoms' spin on one Co, it has 3 Se at 2.44 Å and 1 Te at 2.59 Å, where Cu had 3 Se at 2.44 Å and 1 Te at 2.55 Å. At a charge of 0, with two unpaired electrons and 98% of the atoms' spin on one Co, it has 3 Se at 2.42 to 2.46 Å and 1 Te at 2.60 Å, where Cu had 3 Se at 2.44 Å and 1 Te at 2.55 Å.", "In HSE06 some of the charge is in a band at a charge of +2, so that state is left out."]}, "run_times": {"this_property": ["Our DFT code, r²SCAN single point (8 atoms, 48 k-points): 7 s on 4 vCPUs (Intel Xeon 6975P-C).", "Our DFT code, HSE06 single point with band energies (8 atoms, 75 k-points, bands at 2 k-points): 97 s on 16 vCPUs (AMD EPYC).", "Our DFT code, r²SCAN single point with band energies (8 atoms, 5×5×5 k-mesh, bands at 4 k-points): 20 s on 4 vCPUs (AMD EPYC).", "Our DFT code, r²SCAN DFPT Γ-point phonons, permittivity and Born charges with their ground state (8 atoms, 128 k-points, further k-points of its own for the field's response): 79 s on 16 vCPUs (AMD EPYC).", "pydefect, finite-size charge corrections, 53 runs: 2 to 3 s each on 4 vCPUs, summing to 1.9 min.", "Its runs, timed or not, include those on the perfect crystal, and the semilocal search for the defect's structures."]}}